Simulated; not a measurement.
{"formula": "Co13Ga3", "space_group": "Amm2", "property": "magnetocrystalline anisotropy and orbital moments", "method": {"name": "r²SCAN with spin–orbit coupling, in the projected form, by second variation, summed by tetrahedra, without the spins' canting", "program": "dft", "known_error": "On 20 ferromagnetic metals in our tests, given their measured structures and orders, it had the measured easy direction for 16 and the anisotropy constant within a factor of two for 10, but another order can reverse its sign. r²SCAN has no unique form for spins that can tilt. On 60 random magnets with small cells, in the DFT code but with smearing, older PAW data and coarser k-meshes, the spin–orbit part in its multicollinear form, which we trust less, differed from the projected form's by a median of 21%, and had the other sign for 6."}, "notes": ["The anisotropy field is 2K/M, the magnetic hardness is √(K/μ₀M²), and the bound on the energy product is for a coercivity as large as that field.", "The anisotropy is for 0 K, and includes the dipolar energy. We haven't tested the orbital moments against measurements.", "An element's sites are numbered as they come in the structure.", "The remaining notes are on the crystal's structure and ground state.", "r²SCAN puts the magnetic metals Cr, Fe and Co too low in energy beside many of their compounds, so one that has been made can seem unstable, most of all where that element is among its competing phases.", "r²SCAN can give a metal moments that are too large, or that the real one lacks, and can choose the wrong order."], "values": {"anisotropy_constant_MJ_per_m3": 0.11, "anisotropy_energy_meV_per_magnetic_atom": 0.01, "easy_axis": "b", "hard_axis": "c", "direction_is_clear_of_the_k_point_error": true, "anisotropy_field_T": 0.21, "magnetic_hardness_parameter": 0.28, "bound_on_the_energy_product_kJ_per_m3": 194, "spin_magnetisation_T": 1.37, "orbital_moments_μB": {"spins along b": {"Co1": 0.07, "Co2": 0.08, "Co3": 0.075, "Co4": 0.069, "Co5": 0.068, "Co6": 0.069, "Co7": 0.069}, "spins along a": {"Co1": 0.07, "Co2": 0.075, "Co3": 0.068, "Co4": 0.068, "Co5": 0.07, "Co6": 0.06, "Co7": 0.065}}}, "structure": {"cell": {"a": 7.211, "b": 6.969, "c": 7.226}, "sites": [["Co", "2a", 0, 0, 0], ["Co", "2a", 0, 0, 0.4825], ["Co", "2b", 0.5, 0, -0.0007], ["Co", "4c", 0.2445, 0, 0.2344], ["Co", "4d", 0, 0.2475, 0.2408], ["Co", "4e", 0.5, 0.2454, 0.7353], ["Co", "8f", 0.2462, 0.2485, 0.4912], ["Ga", "2b", 0.5, 0, 0.4721], ["Ga", "4c", 0.2451, 0, 0.7475]], "relaxed_in": "r²SCAN", "starting_structure": "a calculated one from the Alexandria database"}, "ground_state": {"method": "r²SCAN", "program": "dft", "energy_above_hull_meV_per_atom": 49, "magnetic_order": "ferromagnetic"}, "notes_on_the_results": {"notes": ["Spin–orbit coupling is added to the collinear state by second variation. In r²SCAN the spin moments within atomic spheres are Co1 1.85, Co2 1.84, Co3 1.79, Co4 1.88, Co5 1.77, Co6 1.64, Co7 1.68, Ga1 −0.04, Ga2 −0.05 μB.", "The easiest direction is b. Spins along a cost 0.0100 meV per magnetic atom more, and along c, the hardest, 0.0162. The barrier between the first two is K = 0.114 MJ/m³, to within about 0.037 from the k-points and how they are summed.", "In meV per magnetic atom, the energy along a less that along b is made of +0.0121 from spin–orbit coupling in second variation with smearing, −0.0001 from removing the smearing and −0.0019 from the dipolar fields between the atoms (without a sample's shape). Half the change in each element's spin–orbit energy is Co +0.0140, Ga −0.0026. That splits what two elements cause together equally between them, and would add up to the first part if second order were exact.", "Orbital moments are means over a site's atoms, projected on orthogonalised (Löwdin) atomic orbitals, in second variation, and positive where parallel to the atom's spin.", "The dipolar part is summed over the spin density of the run without spin–orbit coupling. It leaves out each atom's field on itself, taking an atom to be all the points that lie nearest to it. With touching spheres as the atoms, it would be −0.0020 meV per magnetic atom, in place of −0.0019.", "In its projected form, r²SCAN sees the spin density only along the direction that is being tested, so a tilt of the spins away from that direction has no exchange field. Symmetry lets the spins cant when they lie along some of these directions. The projected form leaves out the energy of that canting, which can exceed the whole anisotropy, and reverse its sign.", "The finest k-mesh has 1,728 points. The directions' energies are summed on it by tetrahedra, which have no smearing but converge more slowly with the k-mesh. The density, the spin and orbital moments and the elements' shares have a Gaussian smearing of 0.1 eV. The PAW data and the cutoff, of 561 eV, are the defaults of the DFT code."]}, "run_times": {"this_property": ["r²SCAN single point (16 atoms, 216 k-points, spin-polarised): 2.1 min on 8 vCPUs (Intel Xeon).", "NumPy and SciPy, dipolar sum over the spin density: 7 s on 8 vCPUs (Intel Xeon).", "r²SCAN single point with force-theorem magnetic anisotropy, continued from the converged state (16 atoms, 216 k-points, 1,728-point k-mesh for the non-self-consistent bands, spin-polarised): 22 min on 8 vCPUs (Intel Xeon).", "Together these used 3.2 vCPU-hours."]}}